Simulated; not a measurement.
{"formula": "YbS", "space_group": "Fm-3m", "property": "relaxed structure and ground state", "method": {"name": "r²SCAN", "program": "dft", "spin_orbit_shift_from": {"band gap": "r²SCAN+SOC", "formation energy": "r²SCAN+SOC"}, "in_general": "The crystal is relaxed with density functional theory in a plane-wave PAW code, using r²SCAN, a meta-GGA functional, with spin. DFT starts from a learned potential's guess (PET-MAD or PET-OMat) where that lies near the starting structure, and from the starting structure too where the guess goes far. A few collinear magnetic orders are tried wherever a moment survives, and the relaxation keeps the starting symmetry unless such an order lowers it. All this is at 0 K, for perfectly ordered crystals, without zero-point energy, spin–orbit coupling, a Hubbard U or long-range dispersion forces.", "caveats": ["r²SCAN binds trivalent Yb too weakly, by about 0.6 eV for each Yb atom beyond its usual error, and divalent YbCl₂ by 0.4, in our tests against measurement."]}, "notes": ["r²SCAN binds trivalent Yb too weakly, by about 0.6 eV for each Yb atom beyond its usual error, and divalent YbCl₂ by 0.4, in our tests against measurement."], "caution": "Some of these results are doubtful; see the notes after them.", "values": {"volume_Å3_per_atom": 21.46, "density_g_per_cm3": 7.94, "formation_energy_eV_per_atom": -2.462, "cohesive_energy_eV_per_atom": 4.95, "band_gap_eV": 0.0, "formation_energy_with_spin_orbit_eV_per_atom": -2.453, "band_gap_with_spin_orbit_eV": 0.0, "magnetic_order": "none"}, "structure": {"cell": {"a": 5.558}, "sites": [["Yb", "4a", 0, 0, 0], ["S", "4b", 0.5, 0.5, 0.5]], "relaxed_in": "r²SCAN", "starting_structure": "a measured one from the Crystallography Open Database", "before_relaxation": {"space_group": "Fm-3m", "cell": {"a": 5.677}, "sites": [["Yb", "4a", 0, 0, 0], ["S", "4b", 0.5, 0.5, 0.5]]}}, "measured": ["Measured at an unlisted temperature: a = 5.677 Å (Valence Instab. Relat. Narrow-Band Phenom., Proc. Int. Conf., page 61, 1977; COD 1538573). The relaxed volume is 6.2% smaller."], "notes_on_the_results": {"notes": ["Relaxed YbS: space group Fm-3m, 2 atoms in the primitive cell, 21.46 Å³ per atom, 7.94 g/cm³", "Neighbours: Yb has 6 S at 2.78 Å [YbS₆ octahedron]. S has 6 Yb at 2.78 Å. The shortest Yb–Yb distance is 3.93 Å.", "Formation energy: −2.462 eV per atom, from fcc Yb (space group Fm-3m) and orthorhombic S₈ (space group Fddd).", "Magnetism: no moments. No lower state came from starting with parallel spins.", "Band gap (r²SCAN): none, as the valence and conduction bands overlap, by at least 0.14 eV. The density of states at the Fermi level, averaged over about 0.1 eV, is 0.51 per eV per atom. But r²SCAN puts ytterbium's filled 4f states too high, which often closes a gap. The electrons here nearly fill whole bands, so the real crystal may well be a semiconductor.", "In r²SCAN it is a metal with spin–orbit coupling and without it. The coupling raises the density of states at the Fermi level by 0.49 per eV per atom, to 1.00.", "In r²SCAN the coupling raises the formation energy by 0.009 eV per atom, to −2.453."], "on_the_method": {"caveats": ["The density of states at the Fermi level, averaged over about 0.1 eV, is 0.51 per eV per atom. But r²SCAN puts ytterbium's filled 4f states too high, which often closes a gap."]}}, "run_times": {"this_calculation": ["r²SCAN single point, 4 runs (2 atoms): from 2 s (11×11×11 k-mesh, light settings) to 8 s (11×11×11 k-mesh, spin-polarised, light settings) on 4 vCPUs (Intel Xeon), summing to 18 s.", "r²SCAN relaxation, 2 runs (2 atoms): 20 s (17×17×17 k-mesh, 2 steps) and 39 s (12×12×12 k-mesh, 7 steps) on 4 vCPUs (Intel Xeon).", "r²SCAN single point with band energies (2 atoms, 1,024 k-points, bands at 177 k-points): 3 s on 4 vCPUs (Intel Xeon).", "r²SCAN single point with density of states (2 atoms, 15×15×15 k-mesh): 4 s on 4 vCPUs (Intel Xeon).", "r²SCAN+SOC single point with density of states (2 atoms, 15×15×15 k-mesh): 17 s on 4 vCPUs (Intel Xeon).", "Together these used 6.7 vCPU-minutes."]}}